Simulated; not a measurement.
{"formula": "Sr6CaZr(BO3)6", "space_group": "R-3", "property": "point defect", "of": {"defect": "Zr vacancy"}, "method": {"name": "HSE06 supercell at one k-point, with the atoms held where r²SCAN left them after a search in PBEsol, and corrected for its size", "program": "VASP 6.6.1, with our DFT code for the band gap and the permittivities, and pydefect 0.10.1 for the correction", "known_error": "This sort of defect wasn't checked systematically, but donors' levels deeper than 0.1 eV were 0.3 eV from measured ones on average, and anion vacancies' 0.5 eV; it binds localised holes less deeply than our study in r²SCAN, by up to 2 eV in the widest gaps."}, "notes": ["Charges from +4 to −4 were calculated, in a supercell of 128 atoms whose images lie 12.3 Å apart. There, at one mean-value k-point, away from Γ, VASP relaxed 57 defect structures with PBEsol, and then, with r²SCAN, the best at each charge that the defect held. A relaxation stops, often at its first step in the second functional, once it is predicted to gain under 4 meV more in the first or 8 meV in the second, and that gain is counted. One that runs out of steps may have up to 50 meV left. The size correction (after Kumagai and Oba) uses a static permittivity of 11.7 to 12.0 by axis.", "Each charge's spin was chosen at a k-point that splits degenerate levels, and in PBEsol unless another came close there, so a higher one may be the true one. Only the nearest neighbours are listed, so longer bonds may be left out.", "The remaining notes are on the crystal's structure and ground state.", "The gap in r²SCAN is typically 20 to 30% too narrow, by our tests."], "caution": "Some of these results are doubtful; see the notes after them.", "values": {"host_band_gap_eV": 6.08, "stable_charges": null, "transition_levels": [{"charges": "0/-3", "above_valence_band_eV": null, "below_conduction_band_eV": null}, {"charges": "-3/-4", "above_valence_band_eV": 1.89, "below_conduction_band_eV": 4.19}]}, "structure": {"cell": {"a": 12.298, "c": 9.349}, "sites": [["Sr", "18f", 0.0365, 0.4664, 0.3133], ["Ca", "3a", 0, 0, 0], ["Zr", "3b", 0, 0, 0.5], ["B", "18f", 0.0598, 0.1968, 0.2371], ["O", "18f", 0.006, 0.264, 0.1906], ["O", "18f", 0.0353, 0.8673, 0.1531], ["O", "18f", 0.0449, 0.1601, 0.3819]], "relaxed_in": "r²SCAN", "starting_structure": "a calculated one from the Materials Cloud three-dimensional crystals database, as copied in the data set Massive Atomic Diversity"}, "ground_state": {"method": "r²SCAN", "program": "our DFT code", "energy_above_hull_meV_per_atom": 0, "magnetic_order": "none"}, "notes_on_the_results": {"notes": ["VASP then ran HSE06 on three of the defect's structures and on the perfect cell, with the atoms held. Those are the states that were stable in r²SCAN or might become so, and the hybrid hasn't tested any other charge. The valence-band top is the perfect cell's highest level, moved by r²SCAN's step from its k-point to the true top, and the gap of 6.1 eV is HSE06's by our DFT code.", "As the Fermi level rises through the gap, the defect's charge seems to go from 0 to −3, then −4. (0/−3) isn't settled: at a charge of −1, a further hole may well be held like the one before it, but this method can't show by how much. The charge of 0 may not be stable at all, since the state at a charge of −2 may lie lower. (−3/−4) lies 1.89 eV above the valence-band top and 4.19 eV below the conduction-band bottom. No positive state was found to be stable in the gap.", "Counting from the valence-band top, the study from r²SCAN's energies, in the same gap, has (0/−3) unsettled at 1.50 eV; (−3/−4) at 2.71 eV. That study's energy at a charge of −3 isn't plain r²SCAN's, whose self-interaction tends to spread a carrier. The trapped hole's energy is taken from its orbital, as calculated in the same structure without that carrier. Not all of that study's levels are settled.", "At a charge of −4, its 6 nearest O (at first 2.08 Å away) move about 0.4 Å outwards. At a charge of −3, with one unpaired electron and 89% of the atoms' spin on two O, its 6 nearest O (at first 2.08 Å away) move about 0.4 Å outwards. At a charge of 0, with two unpaired electrons and 91% of the atoms' spin on two O, one O atom nearby moves 1.2 Å towards the site, and then has 1 O at 1.24 Å, while 5 other O atoms move 0.7 to 0.9 Å.", "At a charge of 0, HSE06 leaves a force of 2.0 eV/Å, net of any in the perfect cell, on an atom, so that state might gain up to some tenths of an eV by relaxing. With self-interaction taken out, the study in r²SCAN traps a hole 2.71 eV from the valence-band top, at a charge of −3. Methods can differ by half an eV or more on such a carrier, even on one structure.", "At a charge of +2 and −2 at least one starting structure didn't settle, or rearranged the whole cell, and is left out. At a charge of −2 or above, the vacancy's holes can bond the anions around it in many ways. So further starting structures brought those anions together, or moved one towards the empty site. The most promising new structures, if any, were also relaxed in r²SCAN, and count where it finds them clearly lower. A still lower one isn't ruled out. At a charge of +1, r²SCAN's own state would be stable. It is left out, since this method can't put a further hole's energy on the same footing as the trapped first one's, so the defect may well turn positive.", "These further numbers aren't settled. By HSE06's own states, at 0, −3 and −4, (0/−3) lies 1.83 eV above the valence-band top.", "HSE06 often makes so wide a gap too narrow, by a few tenths of an eV or, in the widest, by over 2 eV, so levels may lie further from one edge or both than is given, and one just inside the true gap may be missed."]}, "run_times": {"this_property": ["Our DFT code, r²SCAN single point (32 atoms, 3×3×3 k-mesh): 9 s on 4 vCPUs (Intel Xeon 6975P-C).", "Our DFT code, HSE06 single point with band energies (32 atoms, 3×3×3 k-mesh, bands at 1 k-point): 1.8 min on 16 vCPUs (AMD EPYC).", "Our DFT code, r²SCAN single point with band energies (32 atoms, 54 k-points, bands at 4 k-points): 10 s on 16 vCPUs (AMD EPYC).", "Our DFT code, r²SCAN DFPT Γ-point phonons, permittivity and Born charges with their ground state (32 atoms, 3×3×3 k-mesh, further k-points of its own for the field's response): 59 s on 16 vCPUs (AMD EPYC).", "pydefect, finite-size charge corrections, 60 runs: 2 to 6 s each on 4 vCPUs, summing to 2.5 min.", "Its runs, timed or not, include those on the perfect crystal, and the semilocal search for the defect's structures."]}}